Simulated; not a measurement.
{"step": "Si–H + H in a bond of the channel → bare Si + H₂, in a cell of charge −1", "site": "a dangling bond on Si, backed by three Si", "place": "0.6 Å into the Si from interface 1, the upper (001) face of Si under HfSiO₄", "stack": "HfSiO₄ on Si(001)", "series": ["H that takes the H off one passivated site (at H114, a dangling bond on Si, backed by three Si) in a stack of HfSiO₄ on Si(001), by that H", "the step X–H + H in a bond of the channel → bare X + H₂, in a cell of charge −1 (X is the site's own atom), at the dangling bonds in a stack of HfSiO₄ on Si(001)"], "model": "The clean cell has 234 atoms and is 10.9 × 10.9 Å in the plane. It repeats 17 Å of Si and 16 Å of amorphous HfSiO₄, with no vacuum. The cell is a periodic stack of 17 Å of Si(001), at its own r²SCAN lattice in the plane, and 16 Å of amorphous HfSiO₄, of about 5.5 g/cm³. The channel's two faces have 24 Si–O and 4 Si–H bonds, and 2 Si–Si between their own atoms. The film has just enough oxygen to close every shell. The learned potentials NEP89 and PET-MAD melted the film and cooled it over about 160 ps, with restraints that kept the faces' chosen bonds, the layers and a small dipole, and kept it from crystallising. It was chosen from several such quenches for a clean gap and a weak field in the channel, in r²SCAN. r²SCAN made and undid 24 defects in it, to let it settle, and relaxed its atoms and its period. A real interface has many local structures, and this is only one model.", "method": "Plane-wave PAW DFT in our DFT code, with waves that fade out about a cutoff of 510 eV and end at 561, the one k-point (¼, ¼, ¼) and 0.01 eV of Gaussian smearing. A model of springs sketched routes for this step, with its possible partners and the sides from which they meet. A learned potential followed those, and proposed 4 routes. The meta-GGA r²SCAN took a single point at each one's top, and relaxed the ends of each, with all atoms free in a fixed lattice. It ran a climbing-image nudged elastic band of five inner images on 2 of them, and the one with about the lowest top is given, with a preference for the named bonds and for low ends. The screened hybrid HSE06 then relaxed that route's ends and band again. The values in the double range-separated hybrid HISS are single points on HSE06's structures. A charge's periodic images are removed by this study's own solution of Komsa and Pasquarello's model for layered dielectrics. A band edge is the bulk's in the same functional, lined up by the potential in its layer. Every functional's start, top and end were solved with a search for lower electronic states. This is one step at one site of one model, and another mechanism can be lower. The energies have no vibrations, tunnelling or temperature.", "known_errors": "Against 10 measured activation energies of H₂'s reaction with dangling bonds and of the H's loss, with zero-point terms, HSE06 was 0.35 eV off on average (16% of their size). That missed our marks, but beat predicting no change between like cases. The others' mean misses were: HISS 0.36 eV (17%), r²SCAN 0.39 eV (18%). At the Si and Ge of a channel, its barriers counted from H₂ in the gas were on average 0.33 eV too low (21%), and its energies to free an H atom 0.48 eV too high (18%). Some of the measured barriers count from H₂ dissolved in the oxide, which could move that first error by 0.1 eV (6%) either way. Those are all in Si, SiGe, SiC or SiO₂, and no other material's, passivant's or step's energy was checked. In 162 cases drawn at random, a wider search from another seed found a top over 0.1 eV lower in r²SCAN for 11, by up to 1.05 eV (65% of its barrier). In 124 cases, VASP's r²SCAN barrier on the same structures differed by 0.01 eV on average (0.9%). A site alone was relaxed once from the clean stack's structure, with no search for lower forms. ", "notes": ["In HSE06 and r²SCAN H236 starts on Si102 alone, and not midway in a bond.", "In HSE06 the program warned that an end may lie above its minimum, which would make the barrier from it too low."], "conventions": "The reaction energy is the end's less the start's. Each is this route's own local minimum, with the reactants or the products side by side, and their lowest form can lie well under it. Atoms keep their numbers in the clean stack, but for added ones and the site's own H, which follow those, and z runs across the layers. Each near atom is given in one periodic image, so a bond may cross the cell's edge. An IAO charge is an atom's charge in our DFT code's intrinsic atomic orbitals. This thin cell's gap is wider than the bulk's, so it can hold a carrier on atoms that it would leave in a thick layer.", "bonds_in_HSE06": {"broken": ["Si102–H236", "Si103–H235"], "formed": ["Si94–Si102", "Hf134–H236", "H235–H236"]}, "barrier_eV": {"HSE06": 0.92, "HISS": 1.13, "r²SCAN": 0.82}, "reverse_barrier_eV": {"HSE06": 0.91, "HISS": 1.06, "r²SCAN": 0.84}, "reaction_energy_eV": {"HSE06": 0.02, "HISS": 0.08, "r²SCAN": -0.02}, "eV over the neutral dangling bond alone, H₂ in the gas and an electron at the conduction edge of Si": {"start": {"HSE06": -0.05, "HISS": -0.07, "r²SCAN": 0.03}, "top": {"HSE06": 0.87, "HISS": 1.06, "r²SCAN": 0.86}, "end": {"HSE06": -0.03, "HISS": 0.0, "r²SCAN": 0.01}}, "agreement_of_the_functionals": {"spread_of_the_barrier": "0.31 eV, or 34% of HSE06's barrier", "all_give_the_reaction_energy_one_sign": false}, "paths": {"HSE06": {"distance_along_it_angstrom": [0.0, 1.31, 1.93, 2.78, 3.78, 4.84, 5.86], "uncorrected_energy_eV": [0.0, -0.02, 0.14, 0.9, 0.17, 0.06, 0.0], "lengths_angstrom": {"Si93–H236": [2.94, 2.72, 2.72, 2.65, 3.13, 3.68, 4.09], "Si94–Si102": [3.03, 2.49, 2.55, 2.47, 2.35, 2.35, 2.35], "Si102–H236": [1.49, 1.5, 1.51, 1.76, 2.51, 3.11, 3.6], "Si103–H235": [1.48, 1.49, 1.49, 1.73, 2.29, 2.41, 2.56], "Hf134–H236": [3.73, 4.59, 4.36, 4.25, 3.92, 3.14, 2.45], "H235–H236": [2.38, 2.61, 2.04, 1.05, 0.75, 0.75, 0.76]}}, "r²SCAN": {"distance_along_it_angstrom": [0.0, 0.9, 1.46, 2.39, 3.75, 4.37, 5.37], "uncorrected_energy_eV": [0.0, 0.0, 0.09, 0.81, 0.06, 0.02, -0.03], "lengths_angstrom": {"Si93–H236": [2.94, 2.76, 2.72, 2.65, 3.42, 3.67, 4.07], "Si94–Si102": [3.04, 2.6, 2.55, 2.48, 2.35, 2.35, 2.35], "Si102–H236": [1.49, 1.51, 1.51, 1.75, 2.84, 3.1, 3.57], "Si103–H235": [1.48, 1.49, 1.49, 1.73, 2.36, 2.42, 2.56], "Hf134–H236": [3.72, 4.29, 4.38, 4.24, 3.6, 3.14, 2.45], "H235–H236": [2.39, 2.55, 2.15, 1.06, 0.75, 0.75, 0.76]}}}, "hydrogen's_vibrations_in_r²SCAN": {"moving_atoms_with_all_others_held": ["H235", "H236"], "harmonic_modes_per_cm": {"start": [566, 638, 774, 908, 2105, 2195], "top": ["856i", 557, 898, 1013, 1105, 1388], "end": [352, 388, 486, 550, 772, 4104]}, "zero_point_energy_to_add_eV": {"barrier": {"H": -0.138, "D": -0.098}, "reverse_barrier": {"H": -0.105, "D": -0.074}, "reaction_energy": {"H": -0.033, "D": -0.023}}}, "rates": {"about": "Estimates as (kT/h) exp(−barrier/kT), with any zero-point term above, and with no entropy or tunnelling. They are for atoms that already lie as at that end, so the supply of a reactant isn't in them. A barrier under 0.15 eV has none, nor has a path with no top between its ends, or an end that is held or that lies over a dip. The isotope ratio is from the harmonic partition functions of the modes above. An error of 0.1 eV is a factor of 18 at 125 °C, and of 6 at 400 °C.", "forward at 125 °C": {"log10_per_second": {"HSE06": 3.0, "HISS": 0.4, "r²SCAN": 4.3}, "spread_in_decades": 3.9, "rate_over_that_with_D_for_every_moving_H": 3.5}, "forward at 400 °C": {"log10_per_second": {"HSE06": 7.3, "HISS": 5.7, "r²SCAN": 8.0}, "spread_in_decades": 2.3, "rate_over_that_with_D_for_every_moving_H": 2.2}, "reverse at 125 °C": {"log10_per_second": {"HSE06": 2.7, "HISS": 0.8, "r²SCAN": 3.6}, "spread_in_decades": 2.8, "rate_over_that_with_D_for_every_moving_H": 3.8}, "reverse at 400 °C": {"log10_per_second": {"HSE06": 7.1, "HISS": 6.0, "r²SCAN": 7.6}, "spread_in_decades": 1.6, "rate_over_that_with_D_for_every_moving_H": 2.6}}, "electrons_in_HSE06": {"gap of Si, eV": 1.13, "start": {"iao_charges": {"H235": -0.06, "H236": -0.18, "Si103": 0.03, "Si93": -0.07, "Si102": 1.11}, "localised orbitals over the valence edge of Si": [{"eV": 0.78, "spin": "both", "filling": 1.0, "largest_shares": {"Si94": 0.34, "Si81": 0.06, "Si93": 0.06}}]}, "top": {"iao_charges": {"H235": 0.03, "H236": -0.14, "Si103": -0.16, "Si93": -0.1, "Si102": 1.01}, "localised orbitals over the valence edge of Si": [{"eV": 0.55, "spin": "both", "filling": 1.0, "largest_shares": {"Si103": 0.16, "Si93": 0.15, "Si94": 0.09, "H236": 0.08}}]}, "end": {"iao_charges": {"H235": 0.01, "H236": 0.04, "Si103": -0.32, "Si93": -0.06, "Si102": 1.06}, "localised orbitals over the valence edge of Si": [{"eV": 0.56, "spin": "both", "filling": 1.0, "largest_shares": {"Si103": 0.41}}]}}, "ends_in_HSE06": {"start": [{"atom": "H235", "bonds_angstrom": {"Si103": 1.483}}, {"atom": "H236", "bonds_angstrom": {"Si102": 1.492}}, {"atom": "Si103", "bonds_angstrom": {"H235": 1.483, "Si92": 2.321, "Si93": 2.355, "Si104": 2.391}, "bond_angles_degrees": [104.3, 106.3, 107.8, 110.6, 110.8, 116.3]}, {"atom": "Si93", "bonds_angstrom": {"Si103": 2.355, "Si88": 2.361, "Si85": 2.379, "Si102": 2.388}, "bond_angles_degrees": [94.1, 96.7, 106.3, 110.2, 115.7, 129.1]}, {"atom": "Si102", "bonds_angstrom": {"H236": 1.492, "O113": 1.625, "O106": 1.646, "Si93": 2.388}, "bond_angles_degrees": [95.6, 103.9, 104.7, 106.2, 109.6, 132.8]}], "end": [{"atom": "H235", "bonds_angstrom": {"H236": 0.761}}, {"atom": "H236", "bonds_angstrom": {"H235": 0.761, "Hf134": 2.448}, "bond_angles_degrees": [82.4]}, {"atom": "Si103", "bonds_angstrom": {"Si92": 2.343, "Si93": 2.363, "Si104": 2.398}, "bond_angles_degrees": [99.3, 99.3, 105.8]}, {"atom": "Si93", "bonds_angstrom": {"Si103": 2.363, "Si88": 2.369, "Si85": 2.385, "Si102": 2.415}, "bond_angles_degrees": [100.0, 103.9, 104.0, 113.0, 114.5, 118.3]}, {"atom": "Si102", "bonds_angstrom": {"O113": 1.616, "O106": 1.655, "Si94": 2.349, "Si93": 2.415}, "bond_angles_degrees": [100.6, 103.2, 103.9, 108.2, 112.6, 128.4]}]}, "near_atoms_in_HSE06_angstrom": {"start": {"H236": [0.14, 0.31, 0.42], "H235": [-1.81, 1.6, -0.01], "Si102": [0.97, -0.43, -0.58], "O113": [1.31, -1.85, 0.14], "O106": [2.39, 0.42, -0.61], "Si103": [-1.4, 1.97, -1.39], "Si93": [-0.36, 0.15, -2.47], "O183": [1.44, -0.36, 2.52], "O215": [-1.83, -1.54, 2.21], "O135": [-2.57, 1.07, 2.24], "Hf214": [1.95, -2.26, 1.95], "O115": [0.69, 3.56, 0.46], "Si104": [0.34, 3.59, -1.16], "Si162": [2.83, 0.41, 2.73], "Si99": [3.41, 1.38, -1.43], "O171": [2.91, 1.9, 2.0], "Si191": [-2.67, -0.36, 2.98], "Si94": [2.13, -2.35, -2.61], "Hf134": [1.32, 3.3, 2.31], "O202": [0.14, 2.24, 3.64], "Si85": [-1.79, -1.23, -3.78], "Si88": [0.91, 1.43, -4.0], "Si96": [2.11, 2.88, -2.61], "Si92": [-3.16, 2.97, -2.53], "Si127": [-3.4, 2.4, 2.69], "O209": [-2.77, 3.76, 2.05], "Si81": [3.62, -1.29, -4.04], "Si87": [-1.79, 4.29, -3.91]}, "top, those over 0.1 Å from the start": {"H236": [0.0, 0.0, 0.0], "H235": [-0.73, 0.76, -0.02], "Si102": [1.19, -0.82, -1.01], "O113": [1.4, -1.98, 0.12], "O106": [2.37, 0.32, -0.72], "Si103": [-1.32, 1.83, -1.24], "Si93": [-0.37, 0.2, -2.61], "Si94": [2.23, -2.4, -2.6], "Si92": [-3.08, 2.88, -2.41]}, "end, those over 0.1 Å from the start": {"H236": [0.38, 1.12, 1.51], "H235": [-0.03, 1.57, 1.05], "Si102": [1.38, -0.97, -1.24], "O106": [2.42, 0.24, -0.8], "Si103": [-1.42, 1.86, -1.07], "O115": [0.73, 3.71, 0.43], "Si94": [2.35, -2.5, -2.73], "Si92": [-3.01, 2.88, -2.46], "Si81": [3.71, -1.2, -4.1]}}, "other_routes_in_r²SCAN": ["Its top lies 0.10 eV over the given one's."], "run_times": ["r²SCAN relaxation in our DFT code (234 atoms): 97 s on 16 vCPUs (AMD EPYC).", "r²SCAN single point with a search for lower states in our DFT code, 2 runs (233 to 234 atoms): 191 to 208 s each on 16 vCPUs (AMD EPYC).", "sketches of the reaction's routes from a model of springs: 5 s on 2 vCPUs (AMD EPYC).", "searches for saddles and their ends with a learned potential, and not DFT (235 atoms): 85 s on one shared H100.", "r²SCAN single point in our DFT code, 4 runs (235 atoms): 51 to 87 s each on 16 vCPUs (AMD EPYC, AMD EPYC 9755, Intel Xeon 6975P-C).", "r²SCAN relaxation of a reaction's end in our DFT code, 9 runs (233 to 235 atoms): 89 to 445 s each on 16 vCPUs (AMD EPYC, AMD EPYC 9755, Intel Xeon).", "r²SCAN elastic band in our DFT code, 2 runs (235 atoms): 46 to 57 s each on one H100.", "r²SCAN single point with a search for lower states in our DFT code, 3 runs (235 atoms): 15 to 23 s each on one H100.", "HSE06 relaxation in our DFT code (234 atoms): 419 s on 16 vCPUs (AMD EPYC).", "HSE06 single point with a search for lower states in our DFT code, 2 runs (233 to 234 atoms): 37 to 46 s each on one H200.", "HSE06 relaxation of a reaction's end in our DFT code, 2 runs (235 atoms): 16 s each on one H100.", "HSE06 elastic band in our DFT code (235 atoms): 118 s on one H100.", "HSE06 single point with a search for lower states in our DFT code, 3 runs (235 atoms): 49 s each on one H100.", "HSE06 relaxation of a reaction's end in our DFT code (233 atoms): 24 s on one H200.", "HISS single point with a search for lower states in our DFT code, 4 runs (234 to 235 atoms): 65 to 94 s each on one H100.", "HISS single point with a search for lower states in our DFT code (233 atoms): 55 s on one H200.", "r²SCAN displacements of hydrogen in our DFT code, 3 runs (235 atoms): 604 to 662 s each on 16 vCPUs (AMD EPYC 9755, Intel Xeon 6975P-C)."]}